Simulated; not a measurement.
{"formula": "FeZn2", "space_group": "Cmcm", "property": "orbital make-up of the electronic states", "method": {"name": "r²SCAN, with Löwdin's projections of the states", "program": "our DFT code", "known_error": "In our tests on 61 crystals, our DFT code and VASP agreed within 0.05 eV on a centre and 1 point on a share nine times in ten, but another choice of orbitals often changes a share by 10 to 60% of itself, and typically moves a centre by 0.1 eV, or by 0.3 for an early metal's d and 0.7 for a metal's p."}, "notes": ["Our DFT code projects the states on free atoms' orbitals, made orthogonal by Löwdin's method, and our own script averages over energy, so counts and shares are approximate.", "A shell's centre is the mean energy of the middle 80% of its filled states, over all its element's atoms, and its marks are the means around their 10% and 90% points. Its count includes its share of the bonds, so a formally empty shell has one too.", "In our tests against measurement (in arXiv:1505.05245 and arXiv:2007.11150), r²SCAN put the d states of Zn and Cd 1.6 to 3.2 eV too high.", "Energies are from the Fermi level, and states are counted down to −12 eV, or −17 for Zn 3d. A shell may have gaps between its marks, so its centre is a mean and needn't be a level. Weight in a distant band can pull a mark far out, and the centre too.", "Densities of states are of both spins, and are converged to about 5%, except beside narrow peaks and in dips. Those at the Fermi level are averaged over about 0.1 eV, so beside a steep edge they take in its tail.", "The remaining notes are on the crystal's structure and ground state.", "r²SCAN puts the magnetic metals Cr, Fe and Co too low in energy beside many of their compounds, so one that has been made can seem unstable, most of all where that element is among its competing phases.", "r²SCAN can give a metal moments that are too large, or that the real one lacks, and can choose the wrong order."], "caution": "Some of these results are doubtful; see the notes after them.", "values": {"filled_shells": {"Fe 3d": {"electrons_per_atom": 6.9, "centre_eV": -2.59, "lower_mark_eV": -4.5, "upper_mark_eV": -0.9}, "Zn 3d": {"electrons_per_atom": 10.0, "centre_eV": -7.8, "lower_mark_eV": -8.5, "upper_mark_eV": -7.2}}, "states_at_the_fermi_level_per_eV_per_atom": 0.31, "mean_states_per_eV_per_atom_in_ranges_from_the_fermi_level": {"−1.5 to 0 eV": 0.55, "−0.3 to 0 eV": 0.34, "0 to 0.3 eV": 0.31, "0 to 1.5 eV": 0.44}, "shares_at_the_fermi_level_percent": {"Fe 3d": 49, "Zn 3d": 2, "the rest": 49}, "states_at_the_fermi_level_per_eV_per_atom_of_its_element": {"Fe 3d": 0.45, "Zn 3d": 0.007}}, "structure": {"cell": {"a": 2.619, "b": 14.136, "c": 4.231}, "sites": [["Fe", "4c", 0, 0.0482, 0.25], ["Zn", "4c", 0, 0.3909, 0.25], ["Zn", "4c", 0, 0.7151, 0.25]], "relaxed_in": "r²SCAN", "starting_structure": "a calculated one from the Open Quantum Materials Database"}, "ground_state": {"method": "r²SCAN", "program": "our DFT code", "energy_above_hull_meV_per_atom": 8, "magnetic_order": "ferromagnetic"}, "notes_on_the_results": {"notes": ["Within 1.5 eV of the Fermi level the density of states, per eV and atom and averaged over about 0.1 eV, is highest (0.89) at the upper end of that range. Within 1.5 eV of the Fermi level it is lowest (0.31) at the Fermi level.", "The rest of the states lies in shells that aren't named, such as most elements' outer s, or in no orbital, as between the atoms. At the Fermi level it is so large that the named shells are a poor description. Most metals' empty p shells aren't projected on, so their neighbours' counts and shares take in part of that weight."]}, "run_times": {"this_property": ["Our DFT code, r²SCAN single point with density of states (6 atoms, 1,764 k-points, 10,000-point k-mesh for the density of states, spin-polarised): 81 s on 16 vCPUs (AMD EPYC)."]}}